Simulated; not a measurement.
{"property": "binding energies and charge levels of a defect pair", "host": "crystalline InGaZnO₄, with Ga and Zn ordered in rows", "formula": "InGaZnO4", "space_group": "P2/m", "defect": "Si on a site of Ga next to Sn on a site of Ga", "symbol": "Si_Ga–Sn_Ga", "method": "The defects' values and the gaps are calculated by DFT, and not measured. The main ones are the hybrid HSE06's, with PBE0's and r²SCAN's beside them where those were obtained. The program is the DFT code, a plane-wave PAW code, at 420 eV, with one mean-value k-point in each supercell. In every functional the cell is held at r²SCAN's lattice, and the host's sites and the distances between them are r²SCAN's. At each charge r²SCAN relaxed many starts in the small cell (sites, bonds made or broken, spins and random moves), and the best of those in the main cell. HSE06 then relaxed the best few at the charges that might be stable, with further starts where a carrier might settle on one atom. PBE0, whose gap is wider, relaxed HSE06's lowest states again. Charged cells have Kumagai and Oba's correction (Phys. Rev. B 89, 195205), by our own code, with the static permittivity. Band edges are the perfect crystal's in the same functional, a hybrid's from a coarse mesh plus r²SCAN's change to a fine one, and they aren't shifted to the measured gap. As a check of the size, r²SCAN's lowest structures were relaxed again in the large cell. There is no spin–orbit coupling, dispersion term or vibrational energy. Each run's spin is collinear and fixed. Open shells with no net spin were tried only on dangling bonds in a covalent crystal, or where some moments had turned over by themselves. Holes on separate anions were mostly tried only with parallel spins, so their net spin is undecided.", "known_error": "Against 60 measured levels of pairs, most of them in Si and none a deep one in an oxide, this method's HSE06 missed by 0.09 eV on average and by at most 0.42, so close levels or spins may be in the wrong order, and 14 of the 60 came out metastable or at or beyond a band's edge. Against 18 measured binding energies HSE06 missed by 0.21 eV on average and by at most 0.74, nearly always binding too strongly. Other functionals' values weren't checked against measurements. Levels in wide-gap oxides and nitrides are probably less sure, since they move with the share of exact exchange. The large cell moved about 95% of r²SCAN's levels and bindings by 0.09 eV or less, though it tends to move a layered host's further. Searching 61 defects again, with three times the random moves, found a lower state in HSE06 for 5 of them, by 0.2 to 0.5 eV, and at 7 of 183 stable charges.", "definitions": "The two parts are nearest neighbours of their kinds of site, and an interstitial lies beside its partner or on an atom beside it. A binding energy is the separate parts' energy less the pair's, so it's positive where they attract. At a fixed charge the parts share it in the cheapest way that their counted states allow, which may leave a hole (h⁺) or an electron (e⁻) to the crystal. At a given Fermi level each has its own stable charge, and electrons come and go at that level. A neutral defect is the lowest of its neutral state and its charged ones with their carriers given to the crystal, at the band's edge or self-trapped. Each charge has the lowest sites, shape and spin that were found for it, so a level may join states on unlike sites. Levels are thermodynamic. Stable charges, structures and unlabelled values are HSE06's. A level at or just beyond an edge is of a localised state, and may lie inside the real gap, above all where HSE06's is too narrow. Another functional's values are for the same charges, from its own valence band, and may lie outside its own gap. They're left out where no such state was obtained in it, or its lowest isn't counted. A state isn't counted if a carrier has over 30% of its weight spread on the far half of the atoms, so shallow, hydrogen-like levels are missing, and such a donor or acceptor shows as charged across the gap. Nor is one in which the host breaks down at an extreme charge, by joining its anions with more holes than the parts bring or by further atoms leaving their sites, though most that have a milder charge's shape do count, as do most pairs with v_O at +2. Such states weren't searched in full. A state's energy is its cell's less the perfect cell's, with its electrons exchanged at the valence band's top and no reservoir for its atoms. Its nearest atoms are in Å from its middle. An atom's moment is the spin in its share of the cell, which can be a neighbour's dangling bond's. A small v is a vacancy.", "notes_with_values_in_HSE06_unless_they_name_another_method": [], "band_gap_eV": {"HSE06": 2.98, "PBE0": 3.68, "r2SCAN": 1.78}, "binding_energies": {"at_fixed_charge": [{"reaction": "Si_Ga(+1) + Sn_Ga(+1) → Si_Ga–Sn_Ga(+2)", "binding_eV": {"HSE06": -0.32, "PBE0": -0.32, "r2SCAN": -0.31, "r2SCAN_in_the_large_cell": -0.32}}], "by_fermi_level_in_HSE06": [{"fermi_level": "the valence band's top", "reaction": "Si_Ga(+1) + Sn_Ga(+1) → Si_Ga–Sn_Ga(+2)", "binding_eV": {"HSE06": -0.32}}, {"fermi_level": "mid-gap", "reaction": "Si_Ga(+1) + Sn_Ga(+1) → Si_Ga–Sn_Ga(+2)", "binding_eV": {"HSE06": -0.32}}, {"fermi_level": "the conduction band's bottom", "reaction": "Si_Ga(+1) + Sn_Ga(+1) → Si_Ga–Sn_Ga(+2)", "binding_eV": {"HSE06": -0.32}}], "between_neutral_defects_in_HSE06": {"binding_eV": {"HSE06": -0.32}, "with_their_carriers_in_the_crystal": ["Si_Ga–Sn_Ga(+2)", "Si_Ga(+1)", "Sn_Ga(+1)"]}, "further_apart_in_r2SCAN": {"charge": 2, "about": "Some pairings beyond nearest neighbours, on the nearest pair's kinds of site, each relaxed once at its spin, with no search. A negative energy means that it's bound more strongly.", "pairings": [{"sites_apart_Å": 4.51, "energy_above_the_nearest_pair_eV": {"r2SCAN": -0.08}}, {"sites_apart_Å": 4.61, "energy_above_the_nearest_pair_eV": {"r2SCAN": -0.06}}]}}, "stable_charges_in_HSE06": [2], "charge_transition_levels": [], "levels_at_or_just_beyond_an_edge_in_HSE06": [{"transition": "(+2/0)", "above_valence_band_eV": {"HSE06": 3.03, "PBE0": 3.42, "r2SCAN": 2.06}, "below_conduction_band_in_HSE06_eV": -0.05, "below_conduction_band_in_PBE0_eV": 0.26}], "parts_alone": {"Si_Ga": {"stable_charges_in_HSE06": [1], "charge_transition_levels": []}, "Sn_Ga": {"stable_charges_in_HSE06": [1], "charge_transition_levels": []}}, "states": [{"method": "HSE06", "charge": 2, "stable_for_fermi_levels_eV": [0.0, 2.98], "net_spin_μB": 0, "structure": "One Si lies 0.34 Å from a 5-fold site of Ga, with 4 O at 1.63 to 1.68 Å. One Sn lies on a 5-fold site of Ga, with 5 O at 1.96 to 2.10 Å. Those two atoms are 3.29 Å apart.", "energy_eV": {"HSE06": 896.74}, "of_which_Kumagai_Oba_correction_eV": 0.626, "nearest_atoms": ["Si 0.82 -1.42 0.17", "Sn -0.82 1.42 -0.17", "O 2.16 -0.58 -0.22", "O 0.84 -3.01 -0.25", "O 0.75 -1.41 1.83", "O -0.59 -0.62 -0.26", "O 0.83 2.43 -0.44", "O -2.51 2.44 -0.35", "O -0.87 1.42 1.83", "O -0.82 1.42 -2.26", "O 0.83 -1.35 -2.51"], "next_state_found": {"method": "HSE06", "higher_by_eV": {"HSE06": 0.17}, "net_spin_μB": 0, "structure": "One Si lies on a 5-fold site of Ga, with 4 O at 1.65 to 1.68 Å. One Sn lies on a 5-fold site of Ga, with 5 O at 1.92 to 2.24 Å. Those two atoms are 3.31 Å apart."}}, {"method": "HSE06", "charge": 1, "stable_for_fermi_levels_eV": null, "net_spin_μB": 1, "structure": "One Si lies 0.36 Å from a 5-fold site of Ga, with 4 O at 1.63 to 1.66 Å. One Sn lies on a 5-fold site of Ga, with 5 O at 2.02 to 2.19 Å. Those two atoms are 3.38 Å apart. Its largest moments, in μB, are 0.30 on Sn, 0.11 on O and 0.10 on O.", "energy_eV": {"HSE06": 899.817}, "of_which_Kumagai_Oba_correction_eV": 0.182}, {"method": "HSE06", "charge": 0, "stable_for_fermi_levels_eV": null, "net_spin_μB": 0, "structure": "One Si lies 0.36 Å from a 5-fold site of Ga, with 4 O at 1.60 to 1.67 Å. One Sn lies 0.36 Å from a 5-fold site of Ga, with 5 O at 2.11 to 2.49 Å. Those two atoms are 3.50 Å apart.", "energy_eV": {"HSE06": 902.801}, "of_which_Kumagai_Oba_correction_eV": 0}], "search": {"charges_tried": [-2, -1, 0, 1, 2], "r2SCAN_relaxations_in_the_small_cell": 276, "r2SCAN_relaxations_in_the_main_cell": 13, "HSE06_relaxations": 6}, "host_crystal": {"lattice": "relaxed in r²SCAN", "primitive_cell_Å": ["6.6339 0.0247 0.0277", "-1.6478 2.8541 0.0000", "1.6985 0.9806 8.6079"], "atoms_Å": ["Ga 1.6543 2.8578 0.0470", "In 1.6927 2.8800 5.5759", "Ga 0.0327 1.9216 2.4968", "O 1.6350 2.8467 2.2002", "O 0.0520 1.9327 0.3436", "O 6.6606 1.9428 4.4664", "O 5.0066 0.9878 6.7130", "Zn 1.6929 0.9774 8.5639", "In 5.0097 2.8923 5.5897", "Zn 3.3403 1.9285 2.5878", "O 5.0529 2.9173 2.3209", "O 3.2680 1.8868 0.2505", "O 3.3670 1.9440 4.5695", "O 1.6662 0.9620 6.5822"], "static_permittivity_in_r2SCAN_xx_yy_zz": [9.2, 9.1, 17.2], "supercells": {"small": {"atoms": 84, "nearest_image_Å": 9.9}, "main": {"atoms": 168, "nearest_image_Å": 13.2, "matrix": [[-2, -3, 1], [0, 3, -1], [-1, -3, -1]], "k_point": [0.147, 0.187, -0.292]}, "large": {"atoms": 336, "nearest_image_Å": 17.3}}}, "run_times": ["search of many r²SCAN relaxations, four at a time, in the small cell, 9 runs (84 atoms): 1,111 to 1,973 s each on 16 vCPUs (AMD EPYC).", "r²SCAN relaxation, in the main cell, 16 runs: 72 to 392 s each on 8 vCPUs (AMD EPYC).", "HSE06 band edges, in the primitive cell (14 atoms): 20 s on 32 vCPUs (AMD EPYC).", "r²SCAN band edges, in the primitive cell, 2 runs (14 atoms): 8 to 75 s each on 32 vCPUs (AMD EPYC).", "HSE06 relaxation, in the main cell, 7 runs: 7 to 17 s each on one H100.", "r²SCAN relaxation, in the large cell: 64 s on 32 vCPUs (AMD EPYC).", "r²SCAN relaxation, in the large cell, 3 runs: 7 to 11 s each on one H100.", "PBE0 relaxation, in the main cell, 4 runs: 7 to 10 s each on one H100.", "PBE0 band edges, in the primitive cell (14 atoms): 19 s on 32 vCPUs (AMD EPYC)."]}